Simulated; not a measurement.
{"formula": "Nb2Fe3Sn", "space_group": "P6_3/mmc", "property": "magnetic moments under pressure", "method": {"name": "r²SCAN, from cells of slightly less and more volume with the shape and atoms relaxed, at 0 K", "program": "dft", "known_error": "In our tests of r²SCAN on three strongly magnetic metals, the net moment's fall with pressure was within 12% of the measured one in two of them, but three times too small in YFe₂, and in 29 crystals whose d ln m/d ln V was 1 or more, another meta-GGA found no magnetic order in half, and typically differed by a factor of two in the rest."}, "notes": ["The values leave out spin–orbit coupling.", "The remaining notes are on the crystal's structure and ground state.", "r²SCAN puts the magnetic metals Cr, Fe and Co too low in energy beside many of their compounds, so one that has been made can seem unstable, most of all where that element is among its competing phases.", "r²SCAN can give a metal moments that are too large, or that the real one lacks, and can choose the wrong order."], "structure": {"cell": {"a": 4.978, "c": 8.506}, "sites": [["Nb", "4f", "1/3", "2/3", 0.0657], ["Fe", "6h", 0.8243, 0.6486, 0.25], ["Sn", "2a", 0, 0, 0]], "relaxed_in": "r²SCAN", "starting_structure": "a calculated one from the Alexandria database"}, "values": {"log_moment_slope_with_log_volume": 1.33, "hydrostatic_bulk_modulus_GPa": 156}, "ground_state": {"method": "r²SCAN", "program": "dft", "energy_above_hull_meV_per_atom": 58, "magnetic_order": "antiferromagnetic"}, "notes_on_the_results": {"notes": ["With 2% less and more volume (steps of 0.02 in ln V), and the shape and atoms relaxed, in the same magnetic order, the pressure changes by +3.27 and −2.99 GPa, which is a bulk modulus of 156 GPa. Each 1% of volume changes a by 0.32% and c by 0.35%.", "The integral of the spin density's size, which is 1.55 μB per atom, changes by −2.72% when squeezed and by +2.60% when stretched, so d ln m/d ln V is 1.33."]}, "run_times": {"this_property": ["r²SCAN relaxation in a fixed cell, 7 runs (12 atoms, 600 k-points, spin-polarised): from 33 s (1 step) to 64 s (3 steps) on 16 vCPUs (Intel Xeon), summing to 5.4 min."]}}